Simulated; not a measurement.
{"formula": "Hf4ZrGa", "space_group": "C2/m", "property": "relaxed structure and formation energy", "method": {"name": "r²SCAN", "program": "dft", "known_error": "On alloys and other crystals with few anions or none in our tests, it missed measured formation enthalpies by 0.05 eV per atom and volumes by 1.5% on average. Its competing phases and elements may have used any of our builds. Put on one zero, their energies agreed within 0.13 meV per atom in nine of ten, but about one magnetic run in fifty ended in another state."}, "notes": ["A learned potential took the relaxation's first steps, and DFT finished it. No distortion of lower symmetry was looked for, except any that an order of spins or orbitals brings, so the crystal may be unstable against one.", "The values with spin–orbit coupling rest on a further run, with no atom moved. All the others leave it out.", "The hull is built from a list of measured and predicted phases of these elements, in the same method. Most of those were relaxed by a learned potential and then loosely by DFT, which in a few left the potential's cell as it was.", "In our tests the cohesive energies of 22 transition metals missed by 0.4 eV per atom on average, and a compound carries its elements' errors in proportion.", "The states at the Fermi level are averaged over about 0.1 eV.", "A label such as Hf1 counts that element's sites, in the structure's order.", "The formation energy is relative to hcp Hf, ω-Zr (lower in r²SCAN than its usual form) and α-Ga.", "Our list of phases has no other structure of this formula, so none was compared."], "values": {"formation_energy_eV_per_atom": -0.146, "energy_above_hull_meV_per_atom": 105, "cohesive_energy_eV_per_atom": 5.81, "band_gap_eV": 0.0, "states_at_fermi_level_per_eV_per_atom": 0.85, "unenhanced_sommerfeld_coefficient_mJ_per_K2_per_mol_of_atoms": 1.99, "density_g_per_cm3": 11.56, "volume_Å3_per_atom": 20.94, "magnetic_order": "none", "formation_energy_with_spin_orbit_eV_per_atom": -0.146, "band_gap_with_spin_orbit_eV": 0.0, "states_at_fermi_level_with_spin_orbit_per_eV_per_atom": 0.87, "dimensions_of_bonding": 3, "is_polar": false, "nearest_neighbours_Å": {"Hf–Ga": 2.96, "Hf–Hf": 2.98, "Hf–Zr": 3.06}, "neighbours": {"Hf1": "7 Hf at 2.98 to 3.23 Å, 2 Zr at 3.06 Å and 3 Ga (1 at 3.10 and 2 at 3.12 Å) [cuboctahedron]", "Hf2": "2 Ga at 2.96 Å, 3 Zr (2 at 3.09 and 1 at 3.23 Å) and 7 Hf at 3.09 to 3.23 Å [cuboctahedron]", "Zr": "10 Hf (4 at 3.06, 4 at 3.09 and 2 at 3.23 Å) and 2 Ga at 3.17 Å [cuboctahedron]", "Ga": "10 Hf (4 at 2.96, 2 at 3.10 and 4 at 3.12 Å) and 2 Zr at 3.17 Å [cuboctahedron]"}, "lowest_mixture_of_other_formulas": [{"formula": "Hf", "share_of_atoms": 0.556}, {"formula": "Hf2Zr3Ga3", "space_group": "P6_3/mcm", "share_of_atoms": 0.444, "formation_energy_eV_per_atom": -0.564, "structure_is_by_analogy": true}], "energy_above_that_mixture_meV_per_atom": 105}, "structure": {"cell": {"a": 10.08, "b": 4.196, "c": 6.349, "beta": 110.64}, "sites": [["Hf", "4i", 0.3282, 0, 0.6631], ["Hf", "4i", 0.3421, 0, 0.1799], ["Zr", "2a", 0, 0, 0], ["Ga", "2c", 0, 0, 0.5]], "relaxed_in": "r²SCAN", "before_relaxation": {"source": "a calculated one from the Alexandria database", "space_group": "C2/m", "cell": {"a": 10.096, "b": 4.21, "c": 6.37, "beta": 110.45}, "sites": [["Hf", "4i", 0.3289, 0, 0.6631], ["Hf", "4i", 0.3413, 0, 0.1792], ["Zr", "2a", 0, 0, 0], ["Ga", "2c", 0, 0, 0.5]]}}, "notes_on_the_results": {"notes": ["No lower state came from starting with parallel or opposed spins."]}, "run_times": {"relaxation_and_ground_state": ["The learned potential PET-MAD, first guess at the structure, which DFT may not use (6 atoms): 13 s on 4 vCPUs (AMD EPYC).", "r²SCAN single point, 11 runs (6 atoms): from 20 s (288 k-points, light settings) to 62 s (288 k-points, spin-polarised, light settings) on 4 vCPUs (Intel Xeon), summing to 7.6 min.", "r²SCAN single point, 6 runs (12 atoms, 144 k-points, spin-polarised, light settings): 9 to 27 s each on 16 vCPUs, summing to 1.9 min.", "r²SCAN relaxation (6 atoms, 288 k-points, 5 steps): 7 s on 16 vCPUs (AMD EPYC).", "r²SCAN single point with band energies (6 atoms, 392 k-points, bands at 488 k-points): 33 s on 16 vCPUs (Intel Xeon).", "r²SCAN single point with density of states (6 atoms, 196 k-points, 1,568-point k-mesh for the density of states): 15 s on 16 vCPUs (Intel Xeon).", "r²SCAN+SOC single point with density of states (6 atoms, 196 k-points, 1,568-point k-mesh for the density of states): 52 s on 16 vCPUs (Intel Xeon).", "Together these used 91 vCPU-minutes."]}}